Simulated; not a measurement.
{"formula": "RuRh6Pt", "space_group": "P4/mmm", "property": "plasma frequency and Fermi velocity", "method": {"name": "r²SCAN", "program": "The DFT code and BoltzTraP2 26.3.1", "known_error": "In our tests on 28 metals, its plasma frequencies missed the measured ones by 13% in the median and were mostly too high, most of all in the magnets Fe and FeSn, at 1.7 and 2.6 times the measured."}, "notes": ["BoltzTraP2 interpolated the bands from 2907 irreducible k-points. The sums over the Fermi surface are at 300 K, without spin–orbit coupling. The plasma frequency is Drude's, unscreened. All electrons are taken to have one mean free path λ, which isn't calculated. Correlations that make electrons heavier are left out."], "values": {"plasma_frequency_eV": 7.51, "rms_fermi_velocity_1e5_m_per_s": 5.22, "resistivity_times_mean_free_path_1e-16_ohm_m2": 4.86, "lowest_plasma_frequency_eV": 6.71, "highest_plasma_frequency_eV": 7.88, "resistivity_times_mean_free_path_along_best_axis_1e-16_ohm_m2": 4.41, "resistivity_times_mean_free_path_along_worst_axis_1e-16_ohm_m2": 6.08}, "structure": {"cell": {"a": 3.81, "c": 7.646}, "sites": [["Ru", "1a", 0, 0, 0], ["Rh", "1c", 0.5, 0.5, 0], ["Rh", "1d", 0.5, 0.5, 0.5], ["Rh", "4i", 0, 0.5, 0.2436], ["Pt", "1b", 0, 0, 0.5]], "relaxed_in": "r²SCAN", "starting_structure": "a calculated one from the Alexandria database"}, "ground_state": {"method": "r²SCAN", "program": "dft", "energy_above_hull_meV_per_atom": 6, "magnetic_order": "none"}, "notes_on_the_results": {"notes": ["The plasma frequency is 7.88 eV in the ab plane and 6.71 along c, with a root mean square of 7.51. On their own k-mesh, these sums have 1.10 states per eV and atom at the Fermi level.", "The resistivity times λ is 4.41 × 10⁻¹⁶ Ω m² in the ab plane and 6.08 along c, with a harmonic mean of 4.86."]}, "run_times": {"this_property": ["r²SCAN single point with band energies, 2 runs (8 atoms, 384 k-points): 14 s (bands at 75 k-points) and 21 s (bands at 175 k-points) on 4 vCPUs (AMD EPYC).", "r²SCAN single point with band energies, 10 runs (8 atoms, 384 k-points): from 11 s (bands at 440 k-points) to 16 s (bands at 969 k-points) on 16 vCPUs (AMD EPYC), summing to 2.3 min.", "BoltzTraP2, band interpolation and Boltzmann transport, 5 runs (8 atoms, 12 bands): from 6 s (75 irreducible k-points) to 63 s (2,907 irreducible k-points) on 4 vCPUs (Intel Xeon), summing to 1.7 min.", "Together these used 46 vCPU-minutes."]}}